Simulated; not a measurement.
{"formula": "SmAlO3", "space_group": "Pnma", "property": "the elastic constants, and the bulk, shear and Young's moduli", "method": {"name": "small strains, starting from the crystal as relaxed in revPBE", "program": "our DFT code", "run_in": "revPBE", "as_run": ["Our DFT code strained the relaxed crystal, in revPBE."], "in_general": "The cell is strained slightly along each independent direction, its atoms are relaxed, and the elastic constants are read from the stresses, in the ground state's own method and magnetic order. The moduli are Hill's means for a dense polycrystal at 0 K. They say how a perfect crystal gives at first, and nothing of when it yields or breaks. Our DFT code, VASP or ABINIT gives the forces and stresses, and our own scripts fit the constants to them. Outside our DFT code they also relax the atoms, and they correct VASP's stress for its cutoff.", "caveats": ["Our PAW files hold the 4f electrons of Sm in the core, as those of a trivalent ion, so its 4f moments and levels are left out unless a method treats that shell by name."]}, "notes": ["Our DFT code strained the relaxed crystal, in revPBE."], "values": {"bulk_modulus_in_GPa": 171, "shear_modulus_in_GPa": 105, "Young's_modulus_in_GPa": 262}, "structure": {"cell": {"a": 5.404, "b": 7.591, "c": 5.346}, "sites": [["Sm", "4c", 0.0383, 0.25, 0.4905], ["Al", "4a", 0, 0, 0], ["O", "4c", 0.485, 0.25, 0.5735], ["O", "8d", 0.217, 0.5394, 0.718]], "relaxed_in": "revPBE", "starting_structure": "a measured one from the Crystallography Open Database"}, "notes_on_the_results": {"notes": ["Elastic constants in GPa (atoms relaxed under strains of about 1%, x along a and y in the plane of a and b): C₁₁ = 257, C₁₂ = 105, C₁₃ = 98.5, C₂₂ = 287, C₂₃ = 129, C₃₃ = 346, C₄₄ = 128, C₅₅ = 85.6, C₆₆ = 139.", "A polycrystal, by Hill's mean: bulk modulus 171 GPa, shear modulus 105 GPa, Young's modulus 262 GPa, Poisson's ratio 0.24."]}, "run_times": {"this_calculation": ["Our DFT code, revPBE relaxation in a fixed cell for the elastic constants, 7 runs (20 atoms, 96 k-points): from 2 s (1 step) to 26 s (5 steps) on 16 vCPUs, summing to 1.8 min."]}}